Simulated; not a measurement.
{"formula": "Ca3MnTa3N8", "space_group": "R-3m", "property": "magnetic moments under pressure", "method": {"name": "r²SCAN, from cells of slightly less and more volume with the shape and atoms relaxed, at 0 K", "program": "dft", "known_error": "In our tests of r²SCAN on three strongly magnetic metals, the net moment's fall with pressure was within 12% of the measured one in two of them, but three times too small in YFe₂, and in 29 crystals whose d ln m/d ln V was 1 or more, another meta-GGA found no magnetic order in half, and typically differed by a factor of two in the rest."}, "notes": ["The values leave out spin–orbit coupling.", "The remaining notes are on the crystal's structure and ground state.", "r²SCAN can give a metal moments that are too large, or that the real one lacks, and can choose the wrong order."], "caution": "The crystal's structure or ground state is in some doubt; see the notes after the results.", "structure": {"cell": {"a": 6.199, "c": 16.685}, "sites": [["Ca", "9d", 0.5, 0, 0.5], ["Mn", "3a", 0, 0, 0], ["Ta", "9e", 0.5, 0, 0], ["N", "6c", 0, 0, 0.2623], ["N", "18h", 0.1642, 0.8358, 0.0655]], "relaxed_in": "r²SCAN", "starting_structure": "a calculated one from the Alexandria database"}, "values": {"log_moment_slope_with_log_volume": 1.18, "hydrostatic_bulk_modulus_GPa": 184}, "ground_state": {"method": "r²SCAN", "program": "dft", "energy_above_hull_meV_per_atom": 61, "magnetic_order": "antiferromagnetic", "kind_of_order_is_decided_in_this_method": false}, "notes_on_the_results": {"notes": ["With 2% less and more volume (steps of 0.02 in ln V), and the shape and atoms relaxed, in the same magnetic order, the pressure changes by +3.89 and −3.49 GPa, which is a bulk modulus of 184 GPa. Each 1% of volume changes a by 0.31% and c by 0.38%.", "The integral of the spin density's size, which is 0.24 μB per atom, changes by −1.81% when squeezed and by +2.90% when stretched, so d ln m/d ln V is 1.18.", "The remaining notes are on the crystal's structure and ground state.", "The magnetic order is undecided, since the lowest states are too close to rank with confidence.", "The ground state's Fermi level lies about 0.9 eV above a gap of about 0.5 eV, with 2 electrons between them for every 30 atoms.", "Without a U, r²SCAN may turn an insulating nitride with moments into a metal: in our tests HSE06 opened a gap of over 0.3 eV in 12 of 40 such metals."]}, "run_times": {"this_property": ["r²SCAN relaxation in a fixed cell, 5 runs (30 atoms, 256 k-points, spin-polarised): from 22 s (1 step) to 68 s (3 steps) on 16 vCPUs, summing to 3.7 min."]}}